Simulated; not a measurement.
{"formula": "Ag2HgSnTe2S2", "space_group": "C2", "property": "spontaneous polarisation and its reversal", "method": {"name": "r²SCAN+rVV10, with a search for a non-polar structure from which the Berry phase could be followed, at 0 K", "program": "The DFT code, with our own scripts for that search", "known_error": "The error of these figures isn't known, since our tests against measurement counted no such run."}, "notes": ["Of five far references that were found, DFT was given only the two that a learned potential, PET-OMat, chose after relaxing each itself. No value here is the potential's.", "References were sought only in the crystal's primitive cell. An antipolar order that needs a larger cell wasn't tried, and could lie far lower, even below the crystal.", "The search can miss a real ferroelectric, as in our tests it did NaNO₂, which reverses by turning its groups.", "The values leave out spin–orbit coupling.", "The remaining notes are on the crystal's structure and ground state.", "The ground state's two gaps alone don't show whether spin–orbit coupling has inverted the bands.", "r²SCAN+rVV10 puts Cu's and Ag's filled d levels too high, so such a compound's gap is typically 0.6 to 1.1 eV too narrow, and can close."], "caution": "Some of these results are doubtful; see the notes after them.", "structure": {"cell": {"a": 13.695, "b": 6.025, "c": 6.037, "beta": 115.1}, "sites": [["Ag", "4c", 0.247, 0, 0.3164], ["Hg", "2a", 0, 0.5451, 0], ["Sn", "2b", 0, 0.0584, 0.5], ["Te", "4c", 0.1405, 0.7852, 0.8666], ["S", "4c", 0.1143, 0.2687, 0.3588]], "relaxed_in": "r²SCAN+rVV10", "starting_structure": "a calculated one from the Open Quantum Materials Database"}, "values": {"spontaneous_polarisation_μC_per_cm2": null, "switching_barrier_upper_bound_meV_per_atom": null, "polar_well_depth_upper_bound_meV_per_atom": null, "ideal_switching_field_upper_bound_MV_per_cm": null}, "ground_state": {"method": "r²SCAN+rVV10", "program": "dft", "energy_above_hull_meV_per_atom": 59, "magnetic_order": "none"}, "notes_on_the_results": {"notes": ["This run failed a check, so its figures are only in these notes, as calculated, and aren't given as values. The non-polar structure that was found is so distant that, without a firm path to it, it says little of the polar well.", "No polarisation or barrier is given. The reference is a non-polar structure halfway to the reversed crystal, but it has no gap, or one under 0.15 eV, in r²SCAN+rVV10 (whose gaps are usually too narrow). Each atom is taken straight to a nearby place of its kind in the reversed copy, so routes on which a group turns far, and most on which layers slide, aren't tried.", "Relaxed with its symmetry held, the reference has space group C2/m, and came out 186 meV per atom above the crystal.", "With its own axes and origin, it has a = 14.577 Å, b = 5.132 Å, c = 6.547 Å and beta = 115.18°, with Ag at 4e (0.25, 0.25, 0), Hg at 2c (0, 0, 0.5), Sn at 2b (0, 0.5, 0), Te at 4i (0.1221, 0, 0.2855) and S at 4i (0.3968, 0, 0.2248).", "Another reference, in space group Immm, lies 291 meV per atom above the crystal. It gives no polarisation, since it has no gap, or one under 0.15 eV, in r²SCAN+rVV10 (whose gaps are usually too narrow).", "The search found only far references, which take a large shear, or a shift of over 1.2 Å for some atom or 0.56 Å as a root mean square. A real crystal may well not switch by so long a route."]}, "run_times": {"this_property": ["The learned potential PET-OMat, screening of polarisation-switching paths (8 atoms, 5 paths): 13 s on 4 vCPUs (AMD EPYC).", "r²SCAN+rVV10 relaxation, 6 runs (8 atoms): from 16 s (120 k-points, 11 steps) to 35 s (400 k-points, 6 steps) on 16 vCPUs (Intel Xeon), summing to 2.2 min.", "Together these used 37 vCPU-minutes."]}}